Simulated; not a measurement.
{"formula": "Ca3Pt4Cd8", "space_group": "Fm-3m", "property": "relaxed structure and formation energy", "method": {"name": "r²SCAN", "program": "our DFT code", "known_error": "On alloys and other crystals with few anions or none in our tests, it missed measured formation enthalpies by 0.05 eV per atom and volumes by 1.5% on average. Its competing phases and elements may have used any of our builds. Put on one zero, their energies agreed within 0.13 meV per atom in nine of ten, but about one magnetic run in fifty ended in another state."}, "notes": ["A learned potential took the relaxation's first steps, and DFT finished it. No distortion of lower symmetry was looked for, except any that an order of spins or orbitals brings, so the crystal may be unstable against one.", "The values with spin–orbit coupling rest on a further run, with no atom moved. All the others leave it out. In our tests on six compounds, our DFT code and VASP differed by 0.01 eV per atom on average in the coupling's effect on the formation energy.", "The hull is built from a list of measured and predicted phases of these elements, in the same method. Most of those were relaxed by a learned potential and then loosely by DFT, which in a few left the potential's cell as it was.", "In our tests the cohesive energies of 22 transition metals missed by 0.4 eV per atom on average, and a compound carries its elements' errors in proportion.", "The states at the Fermi level are averaged over about 0.1 eV.", "A label such as Pt1 counts that element's sites, in the structure's order.", "The formation energy is relative to fcc Ca, fcc Pt and hcp Cd.", "Our list of phases has no other structure of this formula, so none was compared."], "values": {"formation_energy_eV_per_atom": -0.566, "energy_above_hull_meV_per_atom": 9, "cohesive_energy_eV_per_atom": 3.07, "band_gap_eV": 0.0, "states_at_fermi_level_per_eV_per_atom": 0.45, "unenhanced_sommerfeld_coefficient_mJ_per_K2_per_mol_of_atoms": 1.06, "density_g_per_cm3": 9.62, "volume_Å3_per_atom": 20.72, "magnetic_order": "none", "formation_energy_with_spin_orbit_eV_per_atom": -0.546, "band_gap_with_spin_orbit_eV": 0.0, "states_at_fermi_level_with_spin_orbit_per_eV_per_atom": 0.46, "dimensions_of_bonding": 3, "is_polar": false, "nearest_neighbours_Å": {"Pt–Cd": 2.77, "Ca–Pt": 2.87}, "neighbours": {"Ca": "5 Pt (1 at 2.87 and 4 at 3.43 Å) and 8 Cd (4 at 3.22 and 4 at 3.23 Å)", "Pt1": "6 Ca at 2.87 Å [octahedron]", "Pt2": "8 Cd at 2.80 Å [cube]", "Pt3": "8 Cd (4 at 2.77 and 4 at 2.98 Å) and 4 Ca at 3.43 Å [icosahedron]", "Cd1": "3 Pt at 2.77 Å, 6 Cd (3 at 3.05 and 3 at 3.26 Å) and 3 Ca at 3.22 Å [icosahedron]", "Cd2": "4 Pt (1 at 2.80 and 3 at 2.98 Å), 6 Cd (3 at 3.05 and 3 at 3.24 Å) and 3 Ca at 3.23 Å"}, "lowest_mixture_of_other_formulas": [{"formula": "CaPtCd2", "space_group": "Cmcm", "share_of_atoms": 0.8, "formation_energy_eV_per_atom": -0.626, "structure_is_by_analogy": true}, {"formula": "PtCd2", "space_group": "P4/mmm", "share_of_atoms": 0.2, "formation_energy_eV_per_atom": -0.372, "structure_is_by_analogy": true}], "energy_above_that_mixture_meV_per_atom": 9}, "measured": ["Measured at an unlisted temperature: a = 13.510 Å (Samal et al., Inorganic Chemistry, 2013; COD 4334057). The relaxed volume is 0.8% larger. In the measured cell, the relaxed fractional coordinates put every atom within 0.02 Å of its measured place.", "Measured: volume 20.55 Å³/atom (293 K, diffraction)."], "structure": {"cell": {"a": 13.548}, "sites": [["Ca", "24e", 0.212, 0, 0], ["Pt", "4a", 0, 0, 0], ["Pt", "4b", 0.5, 0.5, 0.5], ["Pt", "24d", 0, 0.25, 0.25], ["Cd", "32f", 0.1649, 0.1649, 0.1649], ["Cd", "32f", 0.3806, 0.3806, 0.3806]], "relaxed_in": "r²SCAN", "before_relaxation": {"source": "a measured one from the Crystallography Open Database", "space_group": "Fm-3m", "cell": {"a": 13.51}, "sites": [["Ca", "24e", 0.2125, 0, 0], ["Pt", "4a", 0, 0, 0], ["Pt", "4b", 0.5, 0.5, 0.5], ["Pt", "24d", 0, 0.25, 0.25], ["Cd", "32f", 0.1651, 0.1651, 0.1651], ["Cd", "32f", 0.3801, 0.3801, 0.3801]]}}, "notes_on_the_results": {"notes": ["The relaxed crystal is itself among the listed phases, one from the Materials Project, and the Materials Project or the COD lists a sample in its space group.", "No lower state came from starting with parallel spins."]}, "run_times": {"relaxation_and_ground_state": ["Our DFT code, r²SCAN single point, 4 runs (30 atoms): from 19 s (4×4×4 k-mesh, light settings) to 1.9 min (6×6×6 k-mesh) on 4 vCPUs (Intel Xeon), summing to 3.6 min.", "Our DFT code, r²SCAN single point (30 atoms, 4×4×4 k-mesh, spin-polarised, light settings): 14 s on 16 vCPUs (AMD EPYC).", "Our DFT code, r²SCAN relaxation (30 atoms, 4×4×4 k-mesh, 4 steps): 66 s on 4 vCPUs (Intel Xeon 6975P-C).", "Our DFT code, r²SCAN single point with band energies (30 atoms, 4×4×4 k-mesh, bands at 32 k-points): 90 s on 4 vCPUs (Intel Xeon 6975P-C).", "Our DFT code, r²SCAN single point with density of states (30 atoms, 3×3×3 k-mesh, 6×6×6 k-mesh for the density of states): 37 s on 4 vCPUs (AMD EPYC).", "Our DFT code, r²SCAN+SOC single point with density of states (30 atoms, 3×3×3 k-mesh, 6×6×6 k-mesh for the density of states): 5 s on one H100 GPU.", "Together these used 31 vCPU-minutes and 5 s of an H100."]}}